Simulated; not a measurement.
{"formula": "LiZrSbS4", "space_group": "Imma", "property": "electric field gradients and quadrupole couplings", "method": {"name": "r²SCAN", "program": "dft", "known_error": "In our tests on 74 crystals, 83 quadrupole couplings of various elements lay typically 10% from the measured ones, and within 25% four times in five, though small ones can be far off."}, "notes": ["The gradients are for atoms at rest. Vzz is the tensor's principal value of largest size. A coupling is the size of eQVzz/h, for the isotope's tabulated quadrupole moment Q (Stone, IAEA, INDC(NDS)-0833, 2021). A site's number counts its element's sites in the structure's order.", "Spin–orbit coupling is left out, which can move the gradients at and beside Sb. In our tests it moved some heavy elements' by next to nothing, and Bi's in Bi₂Se₃ by over half."], "caution": "Some of these results are doubtful; see the notes after them.", "values": {"sites": {"Li": {"Vzz_1e21_V_per_m2": -0.023, "asymmetry": 0.33, "isotope": "7Li", "quadrupole_coupling_size_MHz": 0.022, "highest_NQR_line_MHz": 0.011}, "Zr": {"Vzz_1e21_V_per_m2": -3.62, "asymmetry": 0.02, "isotope": "91Zr", "quadrupole_coupling_size_MHz": 15.4, "highest_NQR_line_MHz": 4.62}, "Sb": {"Vzz_1e21_V_per_m2": 3.33, "asymmetry": 0.95, "Vzz_axis": "at 19° to its shortest bond (to S)", "isotope": "121Sb", "quadrupole_coupling_size_MHz": 43.8, "highest_NQR_line_MHz": 11.7}, "S1": {"Vzz_1e21_V_per_m2": 5.48, "asymmetry": 0.01, "isotope": "33S", "quadrupole_coupling_size_MHz": 9.19, "highest_NQR_line_MHz": 4.6}, "S2": {"Vzz_1e21_V_per_m2": -6.17, "asymmetry": 0.08, "isotope": "33S", "quadrupole_coupling_size_MHz": 10.4, "highest_NQR_line_MHz": 5.19}}}, "structure": {"cell": {"a": 7.527, "b": 7.728, "c": 11.105}, "sites": [["Li", "4e", 0, 0.25, 0.6262], ["Zr", "4c", 0.25, 0.25, 0.25], ["Sb", "4a", 0, 0, 0], ["S", "8h", 0, 0.0192, 0.2435], ["S", "8i", 0.2485, 0.25, 0.4803]], "relaxed_in": "r²SCAN", "starting_structure": "a calculated one from the Alexandria database"}, "ground_state": {"method": "r²SCAN", "program": "dft", "energy_above_hull_meV_per_atom": 7, "magnetic_order": "none"}, "notes_on_the_results": {"notes": ["By Löwdin's projections, Sb's p orbital along the axis of Vzz holds 0.72 electrons, and the two across it 0.75 each on average. These counts move charge from anions to cations, so they compare only between sites with like neighbours, and to about 0.03 electron. In our tests an imbalance of under 0.2 electron followed the gradient poorly.", "Where the asymmetry is near 1, Vzz's sign and axis say little.", "The remaining notes are on the crystal's structure and ground state.", "Without spin–orbit coupling, a narrow gap in r²SCAN of a compound of Sb, Te, Hg or Tl can be too wide as well as too narrow."]}, "run_times": {"this_property": ["r²SCAN single point with electric field gradients (14 atoms, 5×5×5 k-mesh): 18 s on 4 vCPUs (Intel Xeon).", "r²SCAN single point (14 atoms, 5×5×5 k-mesh): 24 s on 4 vCPUs (Intel Xeon).", "Together these used 2.8 vCPU-minutes."]}}